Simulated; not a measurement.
{"formula": "BaCeTcN4", "space_group": "P2_1/m", "property": "Bader charges", "method": {"name": "r²SCAN, with Bader's analysis of the density", "program": "our DFT code", "known_error": "In our tests on over 100 crystals, our DFT code's and VASP's mean charges of an element differed by 0.01 e in the median, and by about 0.3 e at most, in perchlorates, where our DFT code's match a calculation with all the electrons."}, "notes": ["Sites are numbered by element in the order of the structure's list, and are given only where an element's atoms differ by 0.05 e or more.", "A Bader charge is not an oxidation state: in a salt it's usually smaller, and in an alloy it also counts how the atoms share the space.", "Our own script averages the atoms' charges, and gives any maximum of the density on a bond between two like atoms of a non-metal or metalloid to those atoms.", "The remaining notes are on the crystal's structure and ground state.", "r²SCAN leaves the 4f electron of trivalent Ce at the Fermi level, which can make an insulator a metal. A partly filled 4f shell has several states in r²SCAN, and a calculation can end in one that is up to 0.1 eV per atom above the lowest.", "Beside the open 4f shell of trivalent Ce, Eu or Yb, the gap in r²SCAN usually opens at the 4f levels, and was 4 to 8 times too narrow in our tests on five oxides.", "r²SCAN can choose the wrong magnetic order, or give one to a crystal that really has none."], "structure": {"cell": {"a": 6.129, "b": 5.853, "c": 7.412, "beta": 106.5}, "sites": [["Ba", "2e", 0.2189, 0.25, 0.4266], ["Ce", "2e", 0.2841, 0.25, 0.9441], ["Tc", "2e", 0.7464, 0.25, 0.8286], ["N", "2e", 0.9264, 0.25, 0.6727], ["N", "2e", 0.9303, 0.25, 0.0609], ["N", "4f", 0.4453, 0.5073, 0.2046]], "relaxed_in": "r²SCAN", "starting_structure": "a calculated one from the Alexandria database"}, "values": {"mean_charges_e": {"Ba": 1.52, "Ce": 1.95, "Tc": 1.87, "N": -1.34}, "charges_of_unlike_sites_e": {"N1": -1.37, "N2": -1.26, "N3": -1.36}, "mean_basin_volumes_Å3": {"Ba": 26.7, "Ce": 18.6, "Tc": 11.5, "N": 17.7}}, "ground_state": {"method": "r²SCAN", "program": "our DFT code", "energy_above_hull_meV_per_atom": 0, "magnetic_order": "antiferromagnetic"}, "run_times": {"this_property": ["Our DFT code, r²SCAN single point with Bader charges (14 atoms, 160 k-points, spin-polarised): 2.4 min on 16 vCPUs (Intel Xeon)."]}}